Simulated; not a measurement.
{"formula": "Cu2Al2Se3S", "space_group": "C2", "property": "point defect", "of": {"defect": "Al on Cu's site"}, "method": {"name": "r²SCAN supercell at one k-point, searched from several starting structures in PBEsol, corrected for its size, and set against HSE06's band edges", "program": "VASP 6.6.1, with our DFT code for the band edges and the permittivity, and pydefect 0.10.1 for the correction", "known_error": "This sort of defect wasn't checked systematically, but donors' levels deeper than 0.1 eV were 0.4 eV from measured ones on average, and anion vacancies' 0.6 eV; formation energies were 0.5 eV off for Schottky and Frenkel pairs, nearly all in halides, and a like calculation of neutral oxygen vacancies was 0.8 eV off."}, "notes": ["Charges from +2 to −2 were calculated, in a supercell of 48 atoms whose images lie 10.3 Å apart. There, at one mean-value k-point, away from Γ, VASP relaxed 16 defect structures with PBEsol, and then, with r²SCAN, the best at each charge that the defect held. A relaxation stops, often at its first step in the second functional, once it is predicted to gain under 4 meV more in the first or 8 meV in the second, and that gain is counted. One that runs out of steps may have up to 50 meV left. The size correction (after Kumagai and Oba) uses a static permittivity of 8.5 to 8.9 by axis.", "The remaining notes are on the crystal's structure and ground state.", "r²SCAN puts Cu's and Ag's filled d levels too high, so such a compound's gap is typically 0.6 to 1.1 eV too narrow, and can close."], "caution": "Some of these results are doubtful; see the notes after them.", "structure": {"cell": {"a": 12.183, "b": 5.52, "c": 5.516, "beta": 116.53}, "sites": [["Cu", "4c", 0.1179, 0, 0.8519], ["Al", "4c", 0.1227, 0.4793, 0.3787], ["Se", "2a", 0, 0.7332, 0], ["Se", "4c", 0.2502, 0.7341, 0.7502], ["S", "2b", 0, 0.2471, 0.5]], "relaxed_in": "r²SCAN", "starting_structure": "a calculated one from the Open Quantum Materials Database"}, "values": {"host_band_gap_eV": 2.46, "stable_charges": [2, 0], "transition_levels": [{"charges": "+2/0", "above_valence_band_eV": 1.65, "below_conduction_band_eV": 0.81}], "formation_energy_with_fermi_level_at_valence_band_top_eV": {"+2": -0.67, "0": 2.63, "-1": 5.46, "-2": 8.07}, "formation_energy_with_fermi_level_in_mid_gap_eV": 1.8, "growth_for_these_energies": {"favours_the_defect": "most", "chemical_potentials_from_elements_at_0_K_eV": {"Al": -1.03, "Cu": 0.0}, "in_equilibrium_with": ["elemental Cu", "solid CuAlS₂ from the Materials Project", "solid CuAl₅Se₈ (structure by analogy)"]}, "opposite_growth": {"chemical_potentials_from_elements_at_0_K_eV": {"Al": -2.26, "Cu": -0.1}, "in_equilibrium_with": ["solid CuAlS₂ from the Materials Project", "solid Cu₂AlSe₃ from OQMD"], "adds_to_formation_energy_eV": 1.13}}, "ground_state": {"method": "r²SCAN", "program": "our DFT code", "energy_above_hull_meV_per_atom": 4, "magnetic_order": "none"}, "notes_on_the_results": {"notes": ["Aligned by the mean electrostatic potential, HSE06's valence-band top lies 0.73 eV below r²SCAN's, and its conduction-band bottom 0.06 eV above r²SCAN's, whose gap is 1.68 eV with the supercell's settings. Unless it is said below, a deep level stays put while those edges move, so its depth changes by that edge's shift.", "The level (+2/0) takes more than one electron at once (negative U), and there the charge +1 lies 0.10 eV higher with its electron self-trapped (and its self-interaction taken out). No negative state was found to be stable in the gap (though the crossing (0/−1) lies only 0.37 eV inside the conduction band).", "At a charge of +2, it has 1 S at 2.30 Å and 3 Se at 2.40 Å, where Cu had 1 S at 2.28 Å and 3 Se at 2.43 Å. At a charge of 0, it has 1 S at 2.38 Å, 2 Se at 2.45 to 2.49 Å, 2 Al at 2.70 to 2.75 Å and 1 Cu at 2.79 Å, where Cu had 1 S at 2.28 Å and 3 Se at 2.43 Å (of which 1 Se is now 3.51 Å away), and lies 1.3 Å off the site.", "At a charge of −2 it or the atoms near it can rearrange, but the best such structure that was found misses being stable by 0.52 eV where it comes nearest: it has 3 Se at 2.45 to 2.63 Å, 1 Al at 2.55 Å and 1 S at 2.57 Å, where Cu had 1 S at 2.28 Å and 3 Se at 2.43 Å, and lies 0.9 Å off the site, and one Se atom has moved 0.9 Å towards the defect's site.", "These energies put the crystal 4 meV per atom above its competing phases of other formulas, which is within the functional's error, so it is taken as level with them, which narrows the chemical potentials' range or fixes them.", "The following capture's numbers are only for information, and aren't settled, since one of its two states is never stable. At a charge of +1 the defect can capture a hole from the valence-band top, which frees 1.75 eV. The atoms then move, by 4.2 amu^½ Å in mass-weighted distance, and give 0.63 eV to phonons, so the emission peaks at 1.12 eV. Of that relaxation, 0.06 eV is the correction for the cell's size, mostly for the ions' polarisation beyond it. The motion and its forces are only those within the cell. By the forces that set off that motion, the phonons' mean energy is 27 meV, and so the Huang–Rhys factor is 23. That makes the band 0.31 eV wide at half its height in the cold, and 0.44 eV at 300 K. The two states' parabolas cross 0.50 eV up, which is the classical barrier to capture without light. Any error in HSE06's gap passes into these energies. This capture is at the level (+2/+1), 1.75 eV above the valence-band top and 0.71 eV below the conduction-band bottom. That isn't among the levels above, since the state at a charge of +1 misses being stable by 0.10 eV where it comes nearest. In that state the electron traps itself. 28% of its orbital is on one Al, with 24% in all on two Se and 12% on one S nearby. The Al's bond to S, of 2.30 Å, lengthens by 0.10 Å, and its 3 bonds to Se, of 2.40 Å, lengthen by between 0.11 and 0.17 Å. The Al moves 0.29 Å relative to those neighbours.", "With the Fermi level at the valence-band top, the formation energy is 1.08 eV at a charge of +1. By these runs that charge is never stable.", "With the Fermi level less than 0.33 eV above the valence-band top its energy is below zero, so it would form until it had pushed the Fermi level back.", "Only the nearest neighbours are listed, so longer bonds may be left out. HSE06 often makes so wide a gap too narrow, by a few tenths of an eV or, in the widest, by over 2 eV, so levels may lie further from one edge or both than is given, and one just inside the true gap may be missed. The edges' error also passes into the formation energies of charged states, and of those with a shallow or localised carrier."]}, "run_times": {"this_property": ["Our DFT code, r²SCAN single point (8 atoms, 60 k-points): 9 s on 4 vCPUs (Intel Xeon).", "Our DFT code, HSE06 single point with band energies (8 atoms, 60 k-points, bands at 2 k-points): 64 s on 16 vCPUs (AMD EPYC).", "Our DFT code, r²SCAN single point with band energies (8 atoms, 135 k-points, bands at 4 k-points): 18 s on 4 vCPUs (Intel Xeon 6975P-C).", "Our DFT code, r²SCAN DFPT Γ-point phonons, permittivity and Born charges with their ground state (8 atoms, 96 k-points, further k-points of its own for the field's response): 1.9 min on 4 vCPUs (AMD EPYC 9R45).", "pydefect, finite-size charge corrections, 22 runs: 2 to 3 s each on 4 vCPUs (AMD EPYC), summing to 47 s.", "Its runs, timed or not, include those on the perfect crystal, and any on an element, but not those behind its hull of competing phases."]}}